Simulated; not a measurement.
{"formula": "IrTe2", "space_group": "C2/m", "property": "pair of antisites", "of": {"defect": "Ir and Te on each other's sites", "charge": 0}, "method": {"name": "r²SCAN supercell, relaxed in a fixed cell", "program": "dft", "known_error": "It wasn't checked against measurement; in our tests larger cells changed it by up to 0.52 eV, and may change it by more where the two atoms aren't neighbours or leave their sites."}, "notes": ["Two nearby atoms of unlike elements, from among Ir and Te, were exchanged in a supercell of 54 atoms that repeats every 10.8 Å, and all atoms were relaxed in the fixed cell.", "An element's sites are numbered in the order in which the structure lists them.", "The values leave out spin–orbit coupling."], "structure": {"cell": {"a": 20.057, "b": 4.028, "c": 5.405, "beta": 90.35}, "sites": [["Ir", "2a", 0, 0, 0], ["Ir", "4i", 0.3406, 0, 0.5025], ["Te", "4i", 0.1209, 0, 0.2132], ["Te", "4i", 0.2193, 0, 0.7376], ["Te", "4i", 0.4558, 0, 0.2785]], "relaxed_in": "r²SCAN", "starting_structure": "a calculated one from the Materials Project"}, "values": {"energy_to_exchange_two_nearby_atoms_eV": 4.02}, "ground_state": {"method": "r²SCAN", "program": "dft", "energy_above_hull_meV_per_atom": 0, "magnetic_order": "none"}, "notes_on_the_results": {"notes": ["The cheapest pair that stays exchanged is Ir2–Te2 (2.75 Å), whose exchange takes 4.02 eV.", "The mean distance to the atoms that were nearest to each site goes from 2.67 to 2.95 Å with Te on Ir2's site (5 Te and 1 Ir, which end at 2.43 to 3.46 Å) and from 2.70 to 2.59 Å with Ir on Te2's site (1 Te and 2 Ir, which end at 2.43 to 2.67 Å). Those atoms are each site's nearest before the swap, and needn't be so afterwards. The distances that shorten by 0.4 Å or more, to under 3.6 Å, are 1 Ir–Te from 3.25 to 2.65 Å and 2 Ir–Te from 4.16 to 3.57 Å. One Te atom moves by 0.8 Å.", "A learned potential (PET-OMat) gave DFT its first guesses, and found no other low minimum by pushing the atoms around this pair, leaving aside any in which it goes back. Also relaxed: Ir2–Te2 (2.68 Å), 0.09 eV higher; Ir1–Te3 (2.67 Å), 0.32 eV higher; Ir2–Te1 (2.65 Å), 0.42 eV higher; Ir2–Te3 (4.25 Å), 0.98 eV higher; Ir2–Te3 (4.78 Å), 1.34 eV higher; Ir2–Te3 (4.80 Å), 1.38 eV higher; Ir1–Te3 (4.47 Å), 1.82 eV higher. Part of that comparison is only on the relaxation's coarser k-points. Ir2–Te3 (2.61 Å) and Ir1–Te1 (2.68 Å) don't count, since on relaxing one of the two atoms goes back to its own site. But the exchange of Ir2–Te3 (2.61 Å) then leaves another defect, with an atom of Ir 2.6 Å from the nearest Ir site. That takes only about 3.2 eV, on the relaxation's k-points and with no further check, so the crystal may disorder more easily than its swap suggests. Further pairs were relaxed only with that potential, which puts Ir1–Te2 (4.63 Å), Ir1–Te1 (4.91 Å) and Ir1–Te1 (4.84 Å) higher, though it can misrank them."]}, "run_times": {"this_property": ["The learned potential PET-OMat, relaxations of a supercell with an antisite pair, 2 runs (54 atoms): 37 s (7 defect positions) and 43 s (6 defect positions) on 16 vCPUs (AMD EPYC).", "r²SCAN relaxation in a fixed cell, 12 runs (54 atoms, 18 k-points): from 91 s (5 steps) to 5.7 min (18 steps) on 16 vCPUs (Intel Xeon), summing to 34 min.", "r²SCAN single point, 24 runs: from 73 s (9 atoms, 810 k-points) to 8.0 min (54 atoms, 135 k-points) on 16 vCPUs (Intel Xeon), summing to 80 min.", "r²SCAN single point (9 atoms, 108 k-points): 45 s on 4 vCPUs (Intel Xeon).", "Together these used 31 vCPU-hours.", "Its runs, timed or not, include those on the perfect crystal."]}}